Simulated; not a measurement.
{"formula": "GdI2Cl", "space_group": "C2/m", "property": "electric field gradients and quadrupole couplings", "method": {"name": "r²SCAN+rVV10", "program": "dft", "known_error": "In our tests on 74 crystals, none a known magnet or with a U, 83 quadrupole couplings lay typically 10% from the measured ones, but small ones can be far off, and in four salts with nearly degenerate d orbitals Fe's Mössbauer splittings were mostly 1.6 to 3 times too large."}, "notes": ["The gradients are for atoms at rest. Vzz is the tensor's principal value of largest size. A coupling is the size of eQVzz/h, for the isotope's tabulated quadrupole moment Q (Stone, IAEA, INDC(NDS)-0833, 2021).", "Spin–orbit coupling is left out, which can move the gradients at and beside Gd and I. In our tests it moved some heavy elements' by next to nothing, and Bi's in Bi₂Se₃ by over half.", "The gradient at Gd is less sure than the known error says: in our tests on three metals, Gd's was 0.4 to 1.6 times the measured one.", "The gradients are those of the magnetic state, whose order, uneven filling of the orbitals or slight distortion can give a site a gradient or an asymmetry that the structure's symmetry forbids. Where it makes a site's atoms differ, the largest is given. An NQR line leaves out the hyperfine field of that order, which would split it.", "The remaining notes are on the crystal's structure and ground state.", "The gap of a halide in r²SCAN+rVV10 is typically 25 to 35% too narrow, by our tests.", "With spin–orbit coupling a gap in r²SCAN+rVV10 is usually too narrow, so it needn't be nearer the real one than the gap without.", "r²SCAN+rVV10 can choose the wrong magnetic order, or give one to a crystal that really has none."], "structure": {"cell": {"a": 7.574, "b": 12.484, "c": 7.29, "beta": 108.85}, "sites": [["Gd", "4g", 0, 0.1612, 0], ["I", "8j", 0.2492, 0.168, 0.745], ["Cl", "4i", 0.1926, 0, 0.2158]], "relaxed_in": "r²SCAN+rVV10", "starting_structure": "a calculated one, made by putting other elements into a structure from the Materials Project or the Crystallography Open Database and relaxing it with the learned potential PET-OMat"}, "values": {"sites": {"Gd": {"Vzz_1e21_V_per_m2": -3.79, "asymmetry": 0.67, "isotope": "155Gd", "quadrupole_coupling_size_MHz": 116, "highest_NQR_line_MHz": 62.4}, "I": {"Vzz_1e21_V_per_m2": -14.3, "asymmetry": 0.09, "isotope": "127I", "quadrupole_coupling_size_MHz": 238, "highest_NQR_line_MHz": 71.4}, "Cl": {"Vzz_1e21_V_per_m2": -3.69, "asymmetry": 0.53, "Vzz_axis": "at 89° to its shortest bond (to Gd)", "isotope": "35Cl", "quadrupole_coupling_size_MHz": 7.29, "highest_NQR_line_MHz": 3.81}}}, "ground_state": {"method": "r²SCAN+rVV10", "program": "dft", "energy_above_hull_meV_per_atom": 38, "magnetic_order": "antiferromagnetic"}, "notes_on_the_results": {"notes": ["By Löwdin's projections, Cl's p orbital along the axis of Vzz holds 1.85 electrons, and the two across it 1.78 each on average. These counts move charge from anions to cations, so they compare only between sites with like neighbours, and to about 0.03 electron. In our tests an imbalance of under 0.2 electron followed the gradient poorly."]}, "run_times": {"this_property": ["r²SCAN+rVV10 single point with electric field gradients (8 atoms, 5×5×5 k-mesh, spin-polarised): 36 s on 16 vCPUs (AMD EPYC).", "r²SCAN+rVV10 single point (8 atoms, 5×5×5 k-mesh, spin-polarised): 42 s on 16 vCPUs (AMD EPYC).", "Together these used 21 vCPU-minutes."]}}